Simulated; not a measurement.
{"formula": "Cu2CdSiS4", "space_group": "Pmn2_1", "property": "lattice thermal conductivity", "of": {"temperature_K": 300}, "method": {"name": "the phonons' Boltzmann equation with three-phonon, four-phonon and isotope scattering, and wave-like tunnelling between branches, on forces from r²SCAN", "program": "The DFT code, phono3py 4.13 and FourPhonon 1.3, with our own scripts for the force constants", "known_error": "In our test of r²SCAN near 300 K on 44 crystals that are bonded in three dimensions, it lay typically 13% above single crystals' measured values and 50% above polycrystals', and one in ten was off by a factor of 2."}, "notes": ["The crystal is taken as perfectly ordered, and any mixing of its elements on one kind of site, as in a solid solution, would usually lower the conductivity, and greatly if their masses differ widely.", "The conductivity is a mean over directions, for the perfect lattice as it is at 0 K, whether or not that survives to this temperature.", "The force constants were fitted to the forces in 86 randomly displaced supercells, with Born charges found by perturbation theory with r²SCAN.", "The strongest bonds set the cubic forces' share, which says little of a loosely held atom.", "The carriers' medians are weighted by the heat that each mode carries, and that of the free path needn't be the product of the other two. These medians follow whichever modes still carry the heat, so more scattering can raise them.", "Branches are counted from the lowest at each wavevector.", "The phonons' mesh has 441 wavevectors, and a listed mode's share of the heat is that of all its equivalent wavevectors together. The modes nearest Γ also stand for the longer waves that the mesh misses, so their shares, and those of the lowest frequencies, depend on the mesh.", "Tunnelling between branches is in the conductivity, and is left out of the shares of the heat and of the medians. Tunnelling isn't calculated again for any figure in grains, with one isotope or without four-phonon scattering.", "The grains' walls are taken to scatter every phonon.", "Wavevectors q are in the reciprocal axes of the conventional cell.", "The remaining notes are on the crystal's structure and ground state.", "r²SCAN puts Cu's and Ag's filled d levels too high, so such a compound's gap is typically 0.6 to 1.1 eV too narrow, and can close."], "structure": {"cell": {"a": 7.61, "b": 6.439, "c": 6.241}, "sites": [["Cu", "4b", 0.2485, 0.1752, 0], ["Cd", "2a", 0, 0.3469, 0.4969], ["Si", "2a", 0, 0.6809, 0.9934], ["S", "2a", 0, 0.3589, 0.9041], ["S", "2a", 0, 0.7086, 0.3359], ["S", "4b", 0.2238, 0.8405, 0.8653]], "relaxed_in": "r²SCAN", "starting_structure": "a calculated one from the Materials Project"}, "values": {"conductivity_W_per_m_K": 3.8, "conductivity_by_axis_W_per_m_K": {"a": 4.2, "b": 3.2, "c": 4.2}, "isotopically_pure_conductivity_W_per_m_K": 3.9, "conductivity_in_100_nm_grains_W_per_m_K": 1.7, "lattice_thermal_diffusivity_mm2_per_s": 2.0, "isochoric_heat_capacity_MJ_per_m3_K": 1.92, "heat_carriers": {"median_free_path_nm": 150, "median_speed_km_per_s": 2.3, "median_lifetime_ps": 44, "percent_of_heat_capacity_that_carries_half_the_heat": 0.26}, "frequency_below_which_heat_is_carried_cm-1": {"50%": 35, "90%": 55}, "percent_of_heat_by_frequency_cm-1": {"0 to 20": 17, "20 to 30": 18, "30 to 40": 30, "40 to 50": 21, "50 to 60": 6, "60 to 70": 2, "70 to 80": 2, "over 80": 4}, "percent_of_heat_by_branch": {"1": 33, "2": 31, "3": 28, "4": 1, "5": 1, "6": 0, "7 to 48": 6}, "modes_that_carry_the_most_heat": [{"branch": 3, "at": "q = (0, 0, 1/9)", "equivalent_wavevectors": 2, "frequency_cm-1": 35, "speed_km_per_s": 5.6, "lifetime_ps": 66, "percent_of_heat": 5.5}, {"branch": 3, "at": "q = (1/7, 0, 0)", "equivalent_wavevectors": 2, "frequency_cm-1": 33, "speed_km_per_s": 5.0, "lifetime_ps": 72, "percent_of_heat": 5.3}, {"branch": 3, "at": "q = (1/7, 0, 1/9)", "equivalent_wavevectors": 4, "frequency_cm-1": 44, "speed_km_per_s": 4.7, "lifetime_ps": 42, "percent_of_heat": 4.6}, {"branch": 2, "at": "q = (1/7, 0, 0)", "equivalent_wavevectors": 2, "frequency_cm-1": 16, "speed_km_per_s": 2.5, "lifetime_ps": 230, "percent_of_heat": 4.1}, {"branch": 1, "at": "q = (0, 0, 1/9)", "equivalent_wavevectors": 2, "frequency_cm-1": 14, "speed_km_per_s": 2.3, "lifetime_ps": 270, "percent_of_heat": 3.8}, {"branch": 1, "at": "q = (0, 1/7, 0)", "equivalent_wavevectors": 2, "frequency_cm-1": 18, "speed_km_per_s": 2.4, "lifetime_ps": 190, "percent_of_heat": 3.7}, {"branch": 3, "at": "q = (0, 1/7, 0)", "equivalent_wavevectors": 2, "frequency_cm-1": 37, "speed_km_per_s": 4.6, "lifetime_ps": 44, "percent_of_heat": 3.3}, {"branch": 3, "at": "q = (0, 1/7, 1/9)", "equivalent_wavevectors": 4, "frequency_cm-1": 47, "speed_km_per_s": 4.3, "lifetime_ps": 32, "percent_of_heat": 3.3}], "heat_capacity_weighted_anharmonic_linewidth_percent_of_frequency": 3.0, "cubic_forces_at_classical_thermal_displacements_percent_of_harmonic": 21, "four_phonon_percent_of_heat_carrying_phonons_scattering": 14, "tunnelling_percent_of_conductivity": 4}, "ground_state": {"method": "r²SCAN", "program": "dft", "energy_above_hull_meV_per_atom": 0, "magnetic_order": "none"}, "notes_on_the_results": {"notes": ["The conductivity would be 17% higher without four-phonon scattering, and unchanged in the relaxation-time approximation.", "Our own correction for the longest sound waves, which phono3py's mesh samples poorly, gives 22% of the conductivity.", "A separate calculation of its harmonic spectrum, by frozen waves, found no imaginary mode at its own wavevectors."]}, "run_times": {"this_property": ["Drawing of randomly displaced supercells: 2 s on 4 vCPUs (AMD EPYC).", "r²SCAN single point, 90 runs: from 12 s (48 atoms, 2×2×2 k-mesh) to 1.9 min (80 atoms, 12 k-points) on 16 vCPUs, summing to 56 min.", "r²SCAN DFPT permittivity and Born charges with their ground state (16 atoms, 72 k-points, 576-point k-mesh for the field's response in a reduced basis): 11 min on 16 vCPUs (AMD EPYC).", "phono3py and FourPhonon, phonon Boltzmann transport with three-phonon scattering and randomly sampled four-phonon processes, after a fit of force constants to given forces (16 atoms, 441 three-phonon q-points): 2.9 min on 16 vCPUs (AMD EPYC).", "Together these used 18 vCPU-hours."]}}